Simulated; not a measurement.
{"formula": "Pb2HgF6", "space_group": "Immm", "property": "orbital make-up of the electronic states", "method": {"name": "r²SCAN, with Löwdin's projections of the states", "program": "our DFT code", "known_error": "In our tests on 61 crystals, our DFT code and VASP agreed within 0.05 eV on a centre and 1 point on a share nine times in ten, but another choice of orbitals often changes a share by 10 to 60% of itself, and typically moves a centre by 0.1 eV, or by 0.3 for an early metal's d and 0.7 for a metal's p."}, "notes": ["Our DFT code projects the states on free atoms' orbitals, made orthogonal by Löwdin's method, and our own script averages over energy, so counts and shares are approximate.", "A shell's centre is the mean energy of the middle 80% of its filled states, over all its element's atoms, and its marks are the means around their 10% and 90% points. Its count includes its share of the bonds, so a formally empty shell has one too.", "What a shell has below the lowest energy that is counted, as in the 2s bands of N, O and F, is left out, so its count can be short.", "Energies are from the valence-band top, and states are counted down to −12 eV, or −17 for Pb 6s and Hg 5d. A shell may have gaps between its marks, so its centre is a mean and needn't be a level. Weight in a distant band can pull a mark far out, and the centre too.", "The shares of the highest filled and the lowest empty state are means over any states that are degenerate with them. Those within 0.3 eV can differ, since a flatter band nearby can outweigh that state.", "These states are calculated without spin–orbit coupling, which would split Hg 5d and Pb 6p.", "The remaining notes are on the crystal's structure and ground state.", "Without spin–orbit coupling, the gap in r²SCAN of a halide of Tl or Pb is typically about 10% too narrow."], "caution": "Some of these results are doubtful; see the notes after them.", "structure": {"cell": {"a": 4.129, "b": 5.779, "c": 12.221}, "sites": [["Pb", "4i", 0, 0, 0.3372], ["Hg", "2a", 0, 0, 0], ["F", "4h", 0, 0.2595, 0.5], ["F", "8l", 0, 0.2432, 0.1577]], "relaxed_in": "r²SCAN", "starting_structure": "a calculated one from the Alexandria database"}, "values": {"filled_shells": {"Pb 6s": {"electrons_per_atom": 1.9, "centre_eV": -4.27, "lower_mark_eV": -6.5, "upper_mark_eV": -0.1}, "Pb 6p": {"electrons_per_atom": 0.7, "centre_eV": -3.22, "lower_mark_eV": -4.6, "upper_mark_eV": -2.2}, "Hg 5d": {"electrons_per_atom": 9.9, "centre_eV": -4.13, "lower_mark_eV": -5.0, "upper_mark_eV": -1.6}, "F 2p": {"electrons_per_atom": 5.6, "centre_eV": -2.65, "lower_mark_eV": -4.8, "upper_mark_eV": -1.0}}, "shares_within_0.3_eV_of_the_valence_band_top_percent": {"F 2p": 62, "Pb 6s": 36, "Hg 5d": 1, "the rest": 1}, "shares_within_0.3_eV_of_the_conduction_band_bottom_percent": {"F 2p": 21, "Pb 6p": 17, "Pb 6s": 2, "the rest": 60}, "shares_of_the_highest_filled_state_percent": {"F 2p": 64, "Pb 6s": 35, "the rest": 1}, "shares_of_the_lowest_empty_state_percent": {"Pb 6p": 22, "F 2p": 20, "the rest": 58}}, "ground_state": {"method": "r²SCAN", "program": "our DFT code", "energy_above_hull_meV_per_atom": 0, "magnetic_order": "none"}, "notes_on_the_results": {"notes": ["The rest of the states lies in shells that aren't named, such as most elements' outer s, or in no orbital, as between the atoms. At the conduction-band bottom it is so large that the named shells are a poor description. Most metals' empty p shells aren't projected on, so their neighbours' counts and shares take in part of that weight."]}, "run_times": {"this_property": ["Our DFT code, r²SCAN single point with density of states (9 atoms, 7×7×7 k-mesh, 14×14×14 k-mesh for the density of states): 20 s on 16 vCPUs (Intel Xeon)."]}}